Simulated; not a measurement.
{"material": "amorphous B₆₇Si₃₃ oxynitride with 50% N", "nominal_atomic_percent": {"B": 28.73, "N": 28.56, "O": 28.56, "Si": 14.15}, "how_its_cells_were_made": "The learned potential PET-MAD-S 1.6 cooled 6 melts of about 98 atoms (starting temperature 3300 to 4200 K) at 92 to 120 K/ps, with its pressure corrected to DFT's, to 45% of their starting temperature, and then to 300 K in a few ps. VASP, in r²SCAN+rVV10 without spin, then relaxed each glass's atoms and volume at 0 K. Springs kept the hot anions from pairing. So fast a quench leaves more disorder than a real glass has, and the composition may really crystallise or unmix.", "caution": "Some of these results are doubtful; see the notes after them.", "cell": "Number 2 of 6. One cell's values scatter about the glass's.", "atoms_in_the_cell": {"B": 28, "N": 28, "O": 28, "Si": 14}, "structure": {"method": "A learned potential's quench, last relaxed in r²SCAN+rVV10 by our DFT code.", "cubic_cell_side_angstrom": 10.44, "positions_angstrom": {"B": [[1.43, 5.19, 1.75], [0.42, 1.41, 0.22], [7.28, 9.7, 0.18], [0.7, 7.34, 5.62], [2.76, 7.93, 4.39], [9.69, 6.97, 9.78], [7.35, 9.79, 8.22], [4.35, 7.2, 5.15], [8.84, 9.94, 4.74], [5.53, 5.23, 5.94], [2.37, 8.29, 1.88], [2.86, 3.41, 8.1], [1.19, 3.48, 9.94], [9.39, 1.86, 4.87], [6.31, 0.43, 2.0], [0.85, 6.87, 3.27], [8.61, 0.94, 1.24], [5.69, 0.38, 6.45], [5.05, 9.67, 8.55], [1.26, 9.71, 5.85], [9.41, 4.65, 9.36], [7.87, 7.99, 3.47], [5.45, 4.52, 3.65], [7.1, 3.57, 9.67], [9.56, 10.39, 6.89], [9.74, 6.28, 7.44], [9.58, 3.25, 0.97], [3.96, 1.29, 7.9]], "N": [[1.99, 7.76, 3.09], [1.59, 2.28, 0.24], [9.08, 0.59, 5.56], [6.11, 9.97, 7.57], [0.34, 6.03, 2.23], [8.69, 10.3, 8.06], [4.67, 8.43, 9.18], [2.73, 8.83, 0.77], [7.97, 6.62, 2.86], [8.82, 8.86, 4.05], [6.46, 8.35, 3.29], [0.3, 7.12, 6.92], [10.26, 3.91, 10.27], [8.72, 4.02, 1.84], [10.13, 8.27, 9.39], [7.46, 1.36, 2.04], [2.1, 4.19, 9.04], [5.1, 4.2, 4.99], [4.13, 8.54, 4.57], [9.87, 5.89, 8.83], [6.08, 3.06, 10.3], [6.12, 3.54, 2.77], [9.73, 1.82, 1.06], [4.77, 1.52, 6.69], [2.14, 7.12, 8.99], [8.06, 4.21, 8.95], [0.33, 9.7, 6.9], [8.57, 10.16, 0.51]], "O": [[1.84, 0.26, 5.14], [7.2, 9.04, 9.43], [5.29, 0.33, 2.92], [3.12, 6.63, 5.01], [0.35, 0.43, 9.76], [1.66, 8.42, 5.42], [6.08, 10.39, 5.22], [2.33, 5.57, 0.81], [1.96, 1.47, 2.84], [6.19, 10.04, 0.91], [5.29, 5.78, 3.11], [4.33, 5.78, 9.65], [6.7, 6.57, 8.77], [4.23, 0.31, 8.81], [5.95, 7.0, 0.83], [8.55, 5.92, 6.83], [6.25, 4.71, 6.98], [3.62, 3.96, 7.09], [8.97, 6.59, 0.46], [2.91, 2.64, 4.94], [2.15, 9.4, 8.47], [8.37, 2.6, 4.29], [3.86, 2.88, 1.51], [0.32, 6.67, 4.52], [1.61, 3.97, 2.37], [2.86, 2.04, 8.19], [0.23, 2.31, 4.73], [5.42, 6.58, 5.77]], "Si": [[5.38, 3.18, 1.32], [7.37, 5.44, 7.86], [1.72, 1.69, 4.43], [0.97, 8.23, 8.16], [5.44, 6.99, 9.7], [9.11, 5.8, 1.9], [6.3, 6.88, 2.41], [2.68, 5.71, 9.64], [2.98, 8.52, 9.58], [4.18, 2.99, 5.87], [5.42, 9.51, 4.01], [2.26, 2.62, 1.73], [9.54, 9.84, 9.55], [7.74, 2.91, 2.83]]}}, "density": {"method": "The volume that VASP's r²SCAN+rVV10 gave after the learned potential's quench.", "known_error": "It was 4% from the measured density (root mean square) in 45 oxide glasses and dense films.", "g_per_cm3": 2.24}, "thermal_conductivity": {"method": "Calculated by the harmonic theory of Allen and Feldman, in r²SCAN+rVV10 without spin, by our plane-wave PAW DFT code. That relaxed the cell's atoms again at its volume, to 0.003 eV/Å, and found its force constants by perturbation theory, at 500 eV and Γ. They were interpolated to 4×4×4 wavevectors, with the long-ranged forces of the Born charges. A mode's diffusivity sums its couplings to the others by the heat flux, and we gave that sum's delta function a Gaussian's standard deviation of 2.1 meV, which is four spacings of the lower half of the modes. The modes have Bose–Einstein statistics, and the structure is frozen at every temperature. Anharmonicity, the long free paths of sound waves, any electrons' heat and a film's interfaces are left out.", "known_error": "It usually reads low, and it failed its check on films. For about 55 bulk oxide glasses at room temperature, it gave a median 0.8 of the measured value, and 0.65 to 1.1 for eight in ten. About a quarter of those were measured as diffusivities, which we multiplied by our own heat capacities. For 19 oxide and nitride films the median was 0.8 too, but that range was 0.5 to 1.6, and it predicted the changes between one laboratory's films no better than assuming none. In–Zn and In–Ga–Zn oxides read 0.45 to 0.75, and no oxide of Hf or Zr could be checked. Other temperatures are nearly unchecked, and the cold values can be much lower still, as Si₃N₄'s was at 100 K.", "at_300_k_w_per_m_k": 0.903, "along_x_y_and_z_at_300_k_w_per_m_k": [0.958, 0.784, 0.968], "by_temperature_w_per_m_k": {"100 K": 0.376, "150 K": 0.558, "200 K": 0.701, "250 K": 0.813, "300 K": 0.903, "400 K": 1.04, "500 K": 1.13, "600 K": 1.19}}, "dielectric_response": {"method": "Perturbation theory in r²SCAN+rVV10 by our DFT code, on a shifted 2×2×2 mesh, with the ions' part from the harmonic modes at Γ. One soft mode can dominate that part in a cell.", "known_error": "These weren't themselves checked against measurements. In 356 oxide cells both constants were a median 2% above those of a method in VASP, whose static constant erred by about 25% against measured oxides. That one was 1.6 to 1.8 times too high for five of nine films with much La or Zr, and only 0.4 to 0.6 of the four highest measured constants, those of Nb₂O₅, SrTa₂O₆, LaLuO₃ and a bismuth borate.", "electronic_dielectric_constant": 2.89, "static_dielectric_constant": 5.03, "mean_born_charges_e": {"B": 2.06, "N": -2.0, "O": -1.75, "Si": 3.36}}, "notes_on_the_results": {"caution": ["In this cell, as last relaxed in r²SCAN+rVV10 by our DFT code, boron has only two neighbours within 2 Å at 3 of 28 sites. The learned potential's fast quench often leaves such atoms, which a real glass needn't have. In r²SCAN+rVV10, cells with them typically have a harmonic mode at 1,800 to 2,100 cm⁻¹, which cells without them lack."]}, "run_times": ["r²SCAN+rVV10 relaxation, perturbation theory with a field and Allen–Feldman sums in our DFT code (98 atoms): 335 s on 16 vCPUs (AMD EPYC)."]}